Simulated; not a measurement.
{"formula": "PbSnS3", "space_group": "Pnma", "property": "surface energy and band edges", "of": {"face": "(1 0 1)", "termination": "Pb, with half a plane of S at 1.34 Å, S at 2.46 Å, PbS at 2.57 Å and Sn at 3.41 Å beneath it as cut"}, "method": {"name": "r²SCAN+rVV10 on a slab, with HSE06 for the band edges that are marked so", "program": "dft", "known_error": "In our tests on ten faces, ionisation energies were on average 0.4 eV off in HSE06 and 0.8 in r²SCAN, and up to 1.1 and 1.7 too low (MgO), and seven faces' affinities 0.3 and 0.4 eV off on average, and up to 0.9 and 1.2; the surface energy is untested."}, "notes": ["The band edges are the crystal's own, and leave out the face's states in the gap.", "The cut isn't flat, but goes round some atoms.", "The cut breaks 3.2 Pb–S (3.13 Å) bonds per nm², besides 12.7 Pb–S (3.30 Å) contacts, for the two new faces together.", "The slab is bare and stoichiometric. A learned potential (PET-OMat) chose its cut and starting positions, from which r²SCAN+rVV10 relaxed it, with its middle held. A reconstruction may have been missed."], "caution": "The crystal's structure or ground state is in some doubt; see the notes after the results.", "structure": {"cell": {"a": 8.783, "b": 3.811, "c": 14.06}, "sites": [["Pb", "4c", -0.0054, 0.25, 0.1729], ["Sn", "4c", 0.1683, 0.25, 0.552], ["S", "4c", 0.0181, 0.25, 0.3947], ["S", "4c", 0.1598, 0.25, 0.9928], ["S", "4c", 0.2852, 0.25, 0.7132]], "relaxed_in": "r²SCAN+rVV10", "starting_structure": "a calculated one from the Materials Project", "slab": {"atoms": 60, "thickness_A": 22.3, "surface_cell": {"a": 3.81, "b": 16.58, "gamma": 90.0}}}, "values": {"surface_energy_J_per_m2": 0.45, "ionisation_energy_eV": 4.59, "electron_affinity_eV": 3.39, "ionisation_energy_hse06_eV": 4.76, "electron_affinity_hse06_eV": 3.16, "gap_at_face_eV": 0.91, "empty_surface_states_below_conduction_bottom_eV": 0.29, "tensile_surface_stress_averaged_over_directions_N_per_m": 0.3, "outer_atoms_move_out_from_slab_middle_A": {"Pb": -0.22}}, "ground_state": {"method": "r²SCAN+rVV10", "program": "dft", "energy_above_hull_meV_per_atom": 0, "magnetic_order": "none"}, "notes_on_the_results": {"notes": ["The values leave out spin–orbit coupling, which takes the crystal's gap from 1.20 to 1.16 eV, and can move both band edges.", "The remaining notes are on the crystal's structure and ground state.", "Learned potentials relaxed some other structures of this formula and put them higher, and DFT didn't calculate them, so one may still be lower.", "Spin–orbit coupling narrows the gap in r²SCAN+rVV10 little, if at all. In our tests on such compounds of Pb, Bi or Po, that gap was typically 20 to 30% narrower than HSE06's, which may itself be too wide."]}, "run_times": {"this_property": ["The learned potential PET-OMat, first guess at the structure, which DFT may not use (20 atoms): 10 s on 4 vCPUs (AMD EPYC).", "The learned potential PET-OMat, screening and relaxations of candidate slabs, 3 runs (at most 128 atoms): from 53 s (1 face) to 5.5 min (14 faces) on 16 vCPUs, summing to 7.4 min.", "r²SCAN+rVV10 relaxation in a fixed cell, 8 runs (cell with vacuum): from 20 s (20 atoms, 10 k-points, 6 steps) to 2.3 min (60 atoms, 12 k-points, 6 steps) on 16 vCPUs, summing to 6.3 min.", "r²SCAN+rVV10 single point, 5 runs: from 12 s (20 atoms, 36 k-points) to 47 s (40 atoms, 4 k-points, cell with vacuum) on 4 vCPUs (Intel Xeon), summing to 2.0 min.", "r²SCAN+rVV10 single point, 10 runs: from 9 s (40 atoms, 4 k-points, cell with vacuum) to 70 s (60 atoms, 12 k-points, cell with vacuum) on 16 vCPUs, summing to 5.8 min.", "r²SCAN+rVV10 single point with band energies, 4 runs (cell with vacuum): from 50 s (60 atoms, 12 k-points, bands at 21 k-points) to 4.7 min (60 atoms, 16 k-points, bands at 21 k-points) on 16 vCPUs (Intel Xeon), summing to 9.1 min.", "r²SCAN+rVV10 single point with band energies, 2 runs (20 atoms, bands at 1 k-point): 11 s (32 k-points) and 12 s (24 k-points) on 4 vCPUs (Intel Xeon).", "HSE06 single point with band energies (20 atoms, 32 k-points, bands at 5 k-points): 30 s on 32 vCPUs (Intel Xeon).", "HSE06 single point, 4 runs (cell with vacuum): from 35 s (20 atoms, 8 k-points) to 2.1 min (40 atoms, 4 k-points) on 16 vCPUs (Intel Xeon), summing to 5.6 min.", "Together these used 9.6 vCPU-hours.", "These runs were for 4 cuts of its faces together."]}}